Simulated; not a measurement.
{"formula": "IrPt4Zn5", "space_group": "P4/mmm", "property": "Mössbauer parameters", "of": {"nucleus": "193Ir"}, "method": {"name": "r²SCAN", "program": "dft", "known_error": "These runs use's own PAW data, which differ from the ground state's."}, "notes": ["Spin–orbit coupling is left out, which can move the gradients at and beside Ir and Pt. In our tests it moved some heavy elements' by next to nothing, and Bi's in Bi₂Se₃ by over half."], "values": {"sites": {"Ir": {"isomer_shift_mm_per_s": -0.78, "quadrupole_splitting_mm_per_s": 1.81, "Vzz_1e21_V_per_m2": 11.7, "asymmetry": 0, "Vzz_axis": "along c"}}}, "structure": {"cell": {"a": 2.861, "c": 17.165}, "sites": [["Ir", "1a", 0, 0, 0], ["Pt", "2g", 0, 0, 0.198], ["Pt", "2g", 0, 0, 0.3993], ["Zn", "1d", 0.5, 0.5, 0.5], ["Zn", "2h", 0.5, 0.5, 0.0968], ["Zn", "2h", 0.5, 0.5, 0.298]], "relaxed_in": "r²SCAN", "starting_structure": "a calculated one from the Alexandria database"}, "ground_state": {"method": "r²SCAN", "program": "dft", "energy_above_hull_meV_per_atom": 22, "magnetic_order": "none"}, "notes_on_the_results": {"notes": ["The parameters are for atoms at rest. Velocities are for the γ ray of 73 keV. The splitting has the sign of eQVzz, for the ground level's tabulated quadrupole moment Q of +751 mb (Stone, IAEA, INDC(NDS)-0833, 2021).", "By Löwdin's projections in the DFT code, Ir's d orbitals hold 8.46 electrons, and dxy + dx²−y² − (dxz + dyz)/2 − dz² is −0.22, with z along the axis of Vzz. These counts move charge from anions to cations, so they compare only between sites with like neighbours, and to about 0.03 electron. A positive imbalance makes Vzz more positive, but uneven p orbitals, which aren't counted, often outweigh it.", "The isomer shift is against Ir metal, from the density at the nucleus by a straight line that is fitted to the measured shifts of 7 sites. So few sites make the known error itself unsure, and five of them are complex ions, which we calculated in salts of our own choice."]}, "run_times": {"this_property": ["r²SCAN single point with electric field gradients (10 atoms, 2,904 k-points): 73 s on 4 vCPUs (Intel Xeon).", "r²SCAN single point with electric field gradients on a coarser k-mesh as a check (10 atoms, 1,452 k-points): 32 s on 4 vCPUs (Intel Xeon).", "r²SCAN single point (10 atoms, 576 k-points): 29 s on 4 vCPUs (AMD EPYC).", "Together these used 8.9 vCPU-minutes."]}}